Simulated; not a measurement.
{"formula": "NaFeCl14", "space_group": "P1", "property": "effective masses", "method": {"name": "r²SCAN+rVV10 without spin–orbit coupling or phonons, as the bare bands' conductivity masses, averaged over each edge's carriers at 300 K", "program": "The DFT code and BoltzTraP2 26.3.1"}, "notes": ["A carrier's mass is the harmonic mean over directions.", "The distance to the next band is the least at one k-point, among the states within 0.1 eV of the edge.", "The moments are held in their order, which a real crystal may have lost at 300 K. Another order, even of nearly the same energy, can halve or double a heavy mass.", "Values are capped at 50 mₑ. A heavier mass is only rough, and the interpolation's noise can make it far too light.", "The remaining notes are on the crystal's structure and ground state.", "Without a U, the gap in r²SCAN+rVV10 of a compound with moments on an open d shell can be several times too narrow.", "r²SCAN+rVV10 can choose the wrong magnetic order, or give one to a crystal that really has none."], "caution": "Some of these results are doubtful; see the notes after them.", "values": {"electron_mass_mₑ": 13, "electron_masses_by_direction_mₑ": {"along [1−1−1]": 4.6, "at 10° from [1−11]": "over 50", "at 24° from [110]": "over 50"}, "electron_density_of_states_mass_mₑ": 9.5, "effective_density_of_conduction_states_at_300_K_per_cm3": 7.3e+20, "distance_to_the_next_conduction_band_of_its_spin_eV": 0.18, "hole_mass_mₑ": 7.4, "hole_masses_by_direction_mₑ": {"at 15° from the normal to the bc plane": 3.3, "at 4° from [01−1]": 17, "at 13° from [1−1−1]": 26}, "hole_density_of_states_mass_mₑ": 5.6, "effective_density_of_valence_states_at_300_K_per_cm3": 3.4e+20, "distance_to_the_next_valence_band_of_its_spin_eV": 0.03}, "structure": {"cell": {"a": 5.986, "b": 8.196, "c": 9.058, "alpha": 107.84, "beta": 98.67, "gamma": 96.68}, "sites": [["Na", "1a", 0, 0, 0], ["Fe", "1a", 0.6388, 0.6753, 0.6858], ["Cl", "1a", -0.217, 0.3416, 0.5302], ["Cl", "1a", 0.3271, 0.7813, 0.0871], ["Cl", "1a", 0.3898, 0.195, 0.9743], ["Cl", "1a", -0.0303, 0.8096, 0.6643], ["Cl", "1a", 0.0333, 0.3871, 0.1067], ["Cl", "1a", 0.2011, 0.1692, 0.3337], ["Cl", "1a", 0.6267, 0.9161, 1.227], ["Cl", "1a", 0.6908, 0.1903, 0.6561], ["Cl", "1a", 0.3402, 0.5172, 0.7031], ["Cl", "1a", 0.5393, -0.0546, 0.8165], ["Cl", "1a", 0.8236, 0.6439, 0.9051], ["Cl", "1a", 0.4916, 0.6538, 0.4448], ["Cl", "1a", 0.8384, 0.5106, 0.2554], ["Cl", "1a", 1.1091, 0.0076, 0.4513]], "relaxed_in": "r²SCAN+rVV10", "starting_structure": "a calculated one from the Alexandria database"}, "ground_state": {"method": "r²SCAN+rVV10", "program": "dft", "energy_above_hull_meV_per_atom": 104, "magnetic_order": "antiferromagnetic"}, "notes_on_the_results": {"notes": ["Electrons: 4.64 mₑ along [1−1−1], 69 at 10° from [1−11] and 400 at 24° from [110], with a harmonic mean of 12.9. Their density-of-states mass, with all bands and valleys, is 9.46 mₑ. At the edge's own wavevector, the next band of its spin lies 0.22 eV higher. Among the states within 0.1 eV of the edge, that vertical distance falls to about 0.18 eV.", "The magnetic cell is twice as large as the crystal's primitive cell. That folds the bands, so the next band can be the same one, brought from another wavevector.", "The remaining notes are on the crystal's structure and ground state.", "The crystal's relaxation moved far from the starting structure."], "on_the_method": {"known_error": "We have no test on magnets or on bands as narrow as its electrons' and holes', whose masses depend strongly on the functional, and whose real carriers often hop as small polarons."}}, "run_times": {"this_property": ["r²SCAN+rVV10 single point with band energies, 8 runs (32 atoms, 48 k-points, spin-polarised): from 80 s (bands at 1 k-point) to 9.2 min (bands at 160 k-points) on 16 vCPUs (Intel Xeon), summing to 40 min.", "BoltzTraP2, band interpolation and Boltzmann transport (32 atoms, 32 bands, 330 irreducible k-points): 7 s on 4 vCPUs (Intel Xeon).", "Together these used 11 vCPU-hours."]}}